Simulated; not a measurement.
{"material": "amorphous Al₆₂Y₁₅Zr₁₃La₁₀ oxide", "family": "amorphous high-κ oxides", "design": {"base": "Al", "second": "La", "second_percent": 10, "third": "Y", "third_percent": 15, "fourth": "Zr", "fourth_percent": 13, "nitrogen": 0}, "nominal_atomic_percent": {"Al": 24.17, "La": 3.9, "O": 61.01, "Y": 5.85, "Zr": 5.07}, "method": "One cell of this glass, which learned potentials quenched from the melt and DFT then relaxed. One cell's values scatter about the glass's. Springs kept the hot anions from pairing. So fast a quench leaves more disorder than a real glass has, and the composition may really crystallise or unmix. VASP then calculated the cells in r²SCAN+rVV10 at one k-point, without spin. A cell counts as relaxed if no force is over 0.15 eV/Å. A learned potential proposes how the ions follow a strain or a field, and directions in which it slides are pinned. That can leave one cell's modulus a fifth too high. The moduli are Voigt's averages, an upper bound. Neighbours are counted within 1.32 times the cation's usual distance to its three nearest anions, and their means are over the cations. The mean bond length averages each kind of bond's median. The formation energy is from the elements' crystals and molecules, whose runs had their own cutoff and k-meshes, with no correction. The electrons' responses are plain r²SCAN's. The spectrum is of independent electrons on a finer mesh, with the empty bands raised by HSE06's shift. Tauc's line is fitted where α is 30,000 to 200,000 per cm, and no gap is given where it ends well below the cells' lowest transitions. The index is at 633 nm, from ε∞ in a finite field, with that spectrum's dispersion.", "check_against_measurements": {"summary": "Against measurements on dense films and bulk glasses of oxides and oxynitrides, this method's mean error, and its root-mean-square error in a change, were: density 1% low and 5% (45 cases); Young's modulus 18% low and 21% (29 cases); index 1% high and 3% (34 cases); dielectric constant κ 3% low and 37% (76 cases); Tauc gap 13% low and 23% (31 cases, and 1 with no value). Over amorphous materials of all sorts, they were 1% high and 2% for 50 bond lengths, and 1% high and 13% for 53 coordination numbers. No formation energy or thermal conductivity was compared.", "properties": {"density": {"bar": "met", "least_change_taken_as_resolved": "12%"}, "Young's modulus": {"bar": "missed, with an error in a change of 21% (23% among films), against a bar of 11% and 64% for predicting no change", "least_change_taken_as_resolved": "26%"}, "refractive index": {"bar": "missed, with an error in a change of 4.1% among films, against a bar of 3.5% and 19% for predicting no change", "least_change_taken_as_resolved": "7%"}, "dielectric constant κ": {"bar": "missed, with an error in a change of 37% (45% among films), against a bar of 15% and 90% for predicting no change", "least_change_taken_as_resolved": "57%"}, "Tauc gap": {"bar": "missed, with an error in a change of 23%, against a bar of 9% and 39% for predicting no change", "least_change_taken_as_resolved": "26%"}, "mean bond length": {"bar": "missed, with an error in a change of 2.7% among films, against a bar of 2% and 22% for predicting no change", "least_change_taken_as_resolved": "4%"}, "mean coordination number": {"bar": "missed, with an error in a change of 13% (15% among films), against a bar of 10% and 69% for predicting no change", "least_change_taken_as_resolved": "17%"}}}, "atoms_in_the_cell": {"Al": 24, "La": 4, "O": 61, "Y": 6, "Zr": 5}, "density_g_per_cm3": 4.2, "youngs_modulus_gpa": 122.353, "mean_coordination": 5.333, "mean_bond_length_angstrom": 2.049, "formation_energy_ev_per_atom": -3.451, "bulk_modulus_gpa": 88.145, "shear_modulus_gpa": 48.222, "failures": [], "structure_from_the_learned_potential": {"cubic_cell_side_angstrom": 10.804, "positions_angstrom": {"Al": [[6.327, 9.355, 10.535], [0.21, 0.444, 1.875], [10.405, 4.55, 5.935], [7.932, 5.952, 6.525], [6.338, 8.139, 6.975], [9.002, 8.867, 2.141], [4.173, 0.406, 0.546], [9.733, 6.261, 3.94], [0.051, 1.499, 4.782], [3.671, 5.068, 1.5], [6.54, 7.034, 3.988], [6.247, 9.71, 3.066], [2.377, 6.628, 9.75], [3.817, 9.104, 8.845], [1.003, 9.314, 10.263], [2.825, 0.42, 6.219], [7.677, 6.822, 0.646], [0.766, 2.475, 7.277], [4.643, 3.002, 0.352], [3.559, 2.237, 8.764], [6.716, 4.655, 2.424], [2.39, 5.376, 7.122], [8.818, 4.032, 10.633], [2.535, 10.448, 3.38]], "La": [[5.907, 0.444, 6.43], [9.907, 6.869, 8.968], [7.692, 1.395, 1.665], [5.586, 5.629, 9.238]], "O": [[0.826, 3.193, 3.965], [9.455, 5.383, 7.178], [10.488, 4.468, 10.36], [3.816, 1.045, 7.522], [8.239, 6.871, 4.975], [6.345, 7.597, 10.63], [10.12, 8.351, 6.809], [5.494, 2.614, 5.519], [1.464, 6.24, 8.324], [2.952, 6.136, 5.563], [2.773, 6.038, 2.62], [4.063, 4.891, 7.467], [3.297, 3.337, 1.556], [3.659, 0.207, 4.718], [5.403, 4.666, 1.039], [5.686, 7.016, 5.76], [0.006, 1.044, 8.192], [6.578, 9.967, 1.361], [7.406, 6.373, 2.343], [7.81, 8.946, 3.456], [2.352, 8.73, 3.529], [7.369, 9.329, 6.206], [5.746, 5.419, 3.797], [6.921, 4.567, 6.361], [1.436, 1.391, 6.032], [3.611, 0.202, 2.155], [3.249, 1.594, 10.412], [7.233, 10.19, 9.328], [5.311, 8.35, 3.625], [3.549, 3.785, 4.361], [2.218, 9.571, 6.405], [1.111, 9.961, 1.061], [6.303, 0.457, 3.855], [8.366, 3.971, 1.588], [9.426, 10.527, 1.831], [9.356, 1.916, 3.671], [1.253, 7.59, 10.695], [10.1, 8.014, 3.365], [0.988, 0.507, 3.463], [4.867, 9.059, 7.377], [10.398, 9.339, 9.215], [3.85, 7.382, 9.232], [0.079, 5.523, 2.603], [4.848, 3.289, 9.435], [1.306, 4.154, 6.469], [2.15, 9.683, 8.984], [0.295, 5.999, 5.071], [1.936, 2.926, 8.595], [7.729, 1.489, 6.983], [2.883, 5.268, 10.718], [5.442, 1.62, 1.015], [10.137, 10.69, 5.572], [9.091, 7.844, 0.729], [4.612, 9.897, 10.245], [8.294, 2.42, 10.224], [0.117, 2.132, 1.289], [9.151, 4.544, 4.37], [6.621, 3.03, 3.129], [7.944, 5.525, 10.235], [7.329, 6.991, 7.856], [10.094, 2.77, 6.163]], "Y": [[7.826, 2.821, 5.217], [8.66, 0.864, 8.793], [4.636, 2.0, 3.446], [3.673, 8.169, 5.2], [1.175, 7.585, 2.138], [1.479, 3.3, 10.707]], "Zr": [[1.896, 4.911, 4.162], [9.085, 9.033, 5.233], [0.462, 9.977, 7.397], [10.118, 3.564, 2.66], [4.979, 4.642, 5.602]]}}, "structure_relaxed_by_dft": {"cubic_cell_side_angstrom": 10.78, "positions_angstrom": {"Al": [[6.3, 9.316, 10.506], [0.211, 0.448, 1.876], [10.371, 4.547, 5.911], [7.908, 5.945, 6.523], [6.321, 8.137, 6.972], [8.968, 8.84, 2.121], [4.148, 0.406, 0.54], [9.705, 6.247, 3.913], [0.048, 1.504, 4.771], [3.681, 5.074, 1.5], [6.535, 7.023, 3.986], [6.229, 9.679, 3.051], [2.376, 6.625, 9.724], [3.801, 9.103, 8.81], [0.988, 9.313, 10.238], [2.825, 0.418, 6.216], [7.655, 6.789, 0.643], [0.757, 2.48, 7.266], [4.637, 2.997, 0.355], [3.562, 2.253, 8.737], [6.707, 4.643, 2.422], [2.375, 5.35, 7.115], [8.799, 4.007, 10.605], [2.53, 10.422, 3.38]], "La": [[5.9, 0.444, 6.391], [9.881, 6.865, 8.957], [7.683, 1.398, 1.679], [5.575, 5.606, 9.207]], "O": [[0.819, 3.184, 3.961], [9.428, 5.366, 7.168], [10.468, 4.461, 10.357], [3.816, 1.035, 7.519], [8.223, 6.848, 4.968], [6.306, 7.561, 10.63], [10.099, 8.339, 6.797], [5.492, 2.607, 5.503], [1.451, 6.222, 8.309], [2.944, 6.115, 5.564], [2.778, 6.031, 2.621], [4.041, 4.852, 7.457], [3.298, 3.345, 1.561], [3.653, 0.204, 4.712], [5.41, 4.657, 1.041], [5.678, 6.994, 5.763], [10.779, 1.066, 8.181], [6.588, 9.931, 1.348], [7.423, 6.35, 2.348], [7.782, 8.9, 3.442], [2.336, 8.707, 3.533], [7.349, 9.299, 6.166], [5.739, 5.406, 3.792], [6.896, 4.559, 6.378], [1.429, 1.382, 6.034], [3.604, 0.198, 2.153], [3.242, 1.61, 10.389], [7.178, 10.118, 9.253], [5.292, 8.324, 3.615], [3.537, 3.766, 4.362], [2.206, 9.547, 6.382], [1.119, 9.952, 1.06], [6.296, 0.45, 3.84], [8.343, 3.958, 1.579], [9.407, 10.496, 1.832], [9.339, 1.91, 3.657], [1.242, 7.585, 10.659], [10.073, 7.99, 3.339], [0.99, 0.511, 3.462], [4.839, 9.05, 7.339], [10.352, 9.359, 9.198], [3.843, 7.377, 9.184], [0.09, 5.509, 2.585], [4.863, 3.282, 9.42], [1.293, 4.144, 6.442], [2.131, 9.667, 8.954], [0.285, 5.993, 5.049], [1.94, 2.945, 8.568], [7.715, 1.482, 6.985], [2.903, 5.271, 10.689], [5.426, 1.607, 1.016], [10.107, 10.679, 5.556], [9.06, 7.825, 0.699], [4.59, 9.873, 10.226], [8.291, 2.381, 10.22], [0.121, 2.126, 1.281], [9.132, 4.536, 4.351], [6.617, 3.022, 3.127], [7.922, 5.497, 10.204], [7.314, 6.988, 7.85], [10.068, 2.765, 6.138]], "Y": [[7.811, 2.814, 5.213], [8.636, 0.819, 8.785], [4.629, 1.995, 3.433], [3.66, 8.147, 5.197], [1.183, 7.566, 2.127], [1.486, 3.3, 10.687]], "Zr": [[1.895, 4.9, 4.156], [9.076, 9.009, 5.211], [0.46, 9.972, 7.374], [10.1, 3.564, 2.643], [4.968, 4.633, 5.596]]}}, "run_times": ["melt and quench on the learned potential PET-MAD-S 1.6 (with VASP's single points, to correct its pressure), 6 runs (100 atoms): 6,760 to 9,175 s each on 4 vCPUs (AMD EPYC).", "r²SCAN+rVV10 relaxation in VASP, 6 runs (100 atoms): 379 to 1,746 s each on 16 vCPUs (AMD EPYC).", "r²SCAN response to a field in VASP, 4 runs (100 atoms): 1,462 to 3,194 s each on 16 vCPUs (AMD EPYC, Intel Xeon).", "r²SCAN+rVV10 force constants in VASP, 4 runs (100 atoms): 555 to 935 s each on 16 vCPUs (AMD EPYC, Intel Xeon).", "r²SCAN+rVV10 elastic constants in VASP, 6 runs (100 atoms): 834 to 1,711 s each on 16 vCPUs (AMD EPYC, Intel Xeon).", "HSE06 levels in VASP, 4 runs (100 atoms): 173 to 930 s each on 16 vCPUs (AMD EPYC, Intel Xeon).", "r²SCAN optical spectrum in VASP, 4 runs (100 atoms): 889 to 1,242 s each on 16 vCPUs (AMD EPYC)."]}